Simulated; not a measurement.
{"formula": "Ba3Al3As5", "space_group": "R-3c", "property": "doping limits", "method": {"name": "r²SCAN+rVV10 supercells of the charged native defects, at one k-point, corrected for their size, and set against HSE06's band edges", "program": "VASP 6.6.1, with our DFT code for the band edges and the permittivity, and pydefect 0.10.1 for the correction", "known_error": "Where two crystals' limits differed by 0.75 eV or more, the one with the lower value had reached the higher measured carrier density in 26 of 26 p-type pairs, mostly against three oxides, and 36 of 47 n-type ones, and in wide gaps the limits can be too hopeful by 0.7 eV or more."}, "notes": ["A limit is the Fermi level at which the first of these native defects costs nothing, and says nothing of whether a dopant dissolves or is shallow.", "The remaining notes are on the crystal's structure and ground state.", "The gap in r²SCAN+rVV10 is typically 20 to 30% too narrow, by our tests."], "structure": {"cell": {"a": 14.969, "c": 29.713}, "sites": [["Ba", "6a", 0, 0, 0.25], ["Ba", "12c", 0, 0, 0.1017], ["Ba", "36f", 0.0243, 0.472, 0.3272], ["Al", "18e", 0.271, 0, 0.25], ["Al", "36f", 0.0315, 0.4767, 0.0489], ["As", "18e", 0.6306, 0, 0.25], ["As", "36f", 0.0393, 0.2237, 0.9313], ["As", "36f", 0.0633, 0.1988, 0.3117]], "relaxed_in": "r²SCAN+rVV10", "starting_structure": "a measured one from the Crystallography Open Database"}, "values": {"host_band_gap_eV": 1.95, "p_type_limit_above_valence_band_eV": 0.0, "n_type_limit_below_conduction_band_eV": 0.29, "growth_for_these_limits": "the best for each doping"}, "ground_state": {"method": "r²SCAN+rVV10", "program": "our DFT code", "energy_above_hull_meV_per_atom": 0, "magnetic_order": "none"}, "notes_on_the_results": {"notes": ["The limits are from vacancies of Ba, Al and As; interstitial Ba, Al and As; the antisites As on Ba, As on Al, Ba on As, Al on Ba and Al on As. Net charges are in brackets, with any spin. With its electrons paired, each is taken at its usual charges, or, if it has none, at growing charges of both signs, up to one that is too great for it, and beyond 4 only as far as its ions' full charges lead. Unpaired electrons are tried where one of those states has a level for them. A listed state needn't be the defect's stable one anywhere in the gap, and at a high charge may include carriers that the host traps beside it. The supercell has 66 atoms, and its images lie 13.1 Å apart. There, at one mean-value k-point, away from Γ, VASP relaxed 130 defect structures with PBEsol, and then, with r²SCAN+rVV10, each defect's best at each charge that it held. A relaxation stops, often at its first step in the second functional, once it is predicted to gain under 4 meV more in the first or 8 meV in the second, and that gain is counted. One that runs out of steps may have up to 50 meV left. The size correction (after Kumagai and Oba) uses a static permittivity of 16.1.", "Aligned by the mean electrostatic potential, HSE06's valence-band top lies 0.22 eV below r²SCAN+rVV10's, and its conduction-band bottom 0.13 eV above r²SCAN+rVV10's, whose gap is 1.60 eV with the supercell's settings. The chemical potentials are bounded by the crystal's competing phases, calculated in our DFT code with r²SCAN+rVV10 at 0 K. Any lower form of its own formula is ignored.", "p-type limit: 0.00 eV, counted from the valence-band top into the gap. With the Fermi level there, interstitial Ba (2+) costs nothing. By HSE06's edges that is too near the edge to tell whether p-type doping is hindered. This is in the growth that favours p-type doping most, with chemical potentials, counted from the elements at 0 K, of −2.67 eV for Ba, −1.04 eV for Al and −0.17 eV for As, in equilibrium with solid AlAs from the Materials Project and solid BaAs₃ from the Materials Project.", "In that growth, with the Fermi level at the valence-band top, the formation energies, in the order in which the donors would pin it, are −0.01 eV for interstitial Ba (2+), 0.62 eV for interstitial As (3+), 0.72 eV for interstitial Al (3+), 0.31 eV for interstitial As (+), 0.66 eV for As on Al (2+), 1.36 eV for As on Ba (3+), 1.49 eV for the As vacancy (3+), 1.16 eV for interstitial Al (2+, spin 1/2), 1.52 eV for the As vacancy (2+, spin 1/2), 3.88 eV for Ba on As (5+), 0.82 eV for As on Al (+, spin 1/2), 3.43 eV for Ba on As (4+, spin 1/2), 2.64 eV for Ba on As (3+), 1.87 eV for As on Ba (2+, spin 1/2), 1.09 eV for interstitial Ba (+, spin 1/2), 1.25 eV for Al on Ba (+), 1.36 eV for As on Ba (+), 1.46 eV for the As vacancy (+), 3.26 eV for Ba on As (2+, spin 1/2) and 4.20 eV for Ba on As (+). Where a defect costs more at a greater charge, by these energies it never takes that charge with the Fermi level in the gap. Interstitial Ba (2+) has 6 As at 3.52 to 3.57 Å and 2 Ba at 3.69 Å.", "n-type limit: 0.29 eV, counted from the conduction-band bottom into the gap. With the Fermi level there, the Ba vacancy (2−) costs nothing. By HSE06's edges that is too near the edge to tell whether n-type doping is hindered. This is in the growth that favours n-type doping most, with chemical potentials, counted from the elements at 0 K, of −1.83 eV for Ba, 0.00 eV for Al and −1.30 eV for As, in equilibrium with elemental Al and solid Ba₃Al₂As₄ from the Materials Project.", "In that growth, with the Fermi level at the conduction-band bottom, the formation energies, in the order in which the acceptors would pin it, are −0.59 eV for the Ba vacancy (2−), −0.81 eV for the Al vacancy (3−), 0.13 eV for the Al vacancy (2−, spin 1/2), 0.20 eV for Al on As (2−), 0.87 eV for the As vacancy (4−, spin 1/2), 1.09 eV for As on Ba (5−), 0.76 eV for As on Ba (3−), 0.77 eV for interstitial As (3−), 0.91 eV for the As vacancy (3−), 1.29 eV for As on Ba (4−, spin 1/2), 1.13 eV for the As vacancy (2−, spin 1/2), 1.18 eV for interstitial As (2−, spin 1/2), 2.19 eV for Ba on As (3−), 2.05 eV for As on Ba (2−, spin 1/2), 1.03 eV for interstitial As (−), 1.06 eV for the Ba vacancy (−, spin 1/2), 1.09 eV for Al on As (−, spin 1/2), 2.21 eV for Ba on As (2−, spin 1/2), 1.27 eV for the As vacancy (−), 2.75 eV for As on Ba (−) and 3.83 eV for Ba on As (−). Where a defect costs more at a greater charge, by these energies it never takes that charge with the Fermi level in the gap. Around the Ba vacancy (2−), its 6 nearest As (at first 3.25 to 3.68 Å away) move about 0.05 Å outwards.", "Interstitial As (2+) is left out, since it doesn't hold that charge here, and takes electrons from the valence band or from distant atoms. Whether a defect holds a charge was tested only in PBEsol or r²SCAN, so a state that is left out might be held with the Fermi level between r²SCAN's band edge and HSE06's. The p-type limit lies beyond r²SCAN's own band edge, so such a state could pin the Fermi level sooner. A hole or an electron in a wide orbital that is made of a band's own states is taken to move with that band's edge from r²SCAN to HSE06. The formation energies above include that change, which is 0.22 eV for the Ba vacancy (−, spin 1/2), 0.22 eV for As on Ba (2−, spin 1/2) and 0.27 eV for Ba on As (−)."]}, "run_times": {"this_property": ["Our DFT code, r²SCAN single point, 2 runs (66 atoms): 17 s (9 k-points) and 25 s (3×3×3 k-mesh) on 16 vCPUs (AMD EPYC).", "Our DFT code, r²SCAN single point with band energies, 3 runs (66 atoms): from 31 s (16 k-points, bands at 4 k-points) to 75 s (9 k-points, bands at 25 k-points) on 16 vCPUs (AMD EPYC), summing to 2.9 min.", "Our DFT code, HSE06 single point (66 atoms, 4 k-points): 9.6 min on 32 vCPUs (AMD EPYC).", "Our DFT code, r²SCAN DFPT Γ-point phonons, permittivity and Born charges with their ground state (66 atoms, 2×2×2 k-mesh, further k-points of its own for the field's response): 7.6 min on 16 vCPUs (AMD EPYC).", "pydefect, finite-size charge corrections, 172 runs: 2 to 5 s each on 4 vCPUs, summing to 9.4 min.", "Its runs, timed or not, include those on the perfect crystal, and any on an element, but not those behind its hull of competing phases."]}}